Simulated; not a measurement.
{"formula": "Ti3Co2Ga", "space_group": "P4/mmm", "property": "electric field gradients and quadrupole couplings", "method": {"name": "r²SCAN", "program": "dft", "known_error": "In our tests on 74 crystals, none a known magnet or with a U, 83 quadrupole couplings lay typically 10% from the measured ones, but small ones can be far off, and in four salts with nearly degenerate d orbitals Fe's Mössbauer splittings were mostly 1.6 to 3 times too large."}, "notes": ["The gradients are for atoms at rest. Vzz is the tensor's principal value of largest size. A coupling is the size of eQVzz/h, for the isotope's tabulated quadrupole moment Q (Stone, IAEA, INDC(NDS)-0833, 2021). A site's number counts its element's sites in the structure's order.", "The gradients are those of the magnetic state, whose order, uneven filling of the orbitals or slight distortion can give a site a gradient or an asymmetry that the structure's symmetry forbids. Where it makes a site's atoms differ, the largest is given. An NQR line leaves out the hyperfine field of that order, which would split it.", "The remaining notes are on the crystal's structure and ground state.", "r²SCAN puts the magnetic metals Cr, Fe and Co too low in energy beside many of their compounds, so one that has been made can seem unstable, most of all where that element is among its competing phases.", "r²SCAN can give a metal moments that are too large, or that the real one lacks, and can choose the wrong order."], "caution": "Some of these results are doubtful; see the notes after them.", "structure": {"cell": {"a": 3.023, "c": 9.268}, "sites": [["Ti", "1a", 0, 0, 0], ["Ti", "2g", 0, 0, 0.3179], ["Co", "2h", 0.5, 0.5, 0.1605], ["Ga", "1d", 0.5, 0.5, 0.5]], "relaxed_in": "r²SCAN", "starting_structure": "a calculated one from the Alexandria database"}, "values": {"sites": {"Ti1": {"Vzz_1e21_V_per_m2": -0.92, "asymmetry": 0.0, "isotope": "49Ti", "quadrupole_coupling_size_MHz": 5.49, "highest_NQR_line_MHz": 1.18}, "Ti2": {"Vzz_1e21_V_per_m2": 1.29, "asymmetry": 0.0, "isotope": "49Ti", "quadrupole_coupling_size_MHz": 7.68, "highest_NQR_line_MHz": 1.65}, "Co": {"Vzz_1e21_V_per_m2": 1.39, "asymmetry": 0.0, "isotope": "59Co", "quadrupole_coupling_size_MHz": 14.1, "highest_NQR_line_MHz": 3.03}, "Ga": {"Vzz_1e21_V_per_m2": -3.27, "asymmetry": 0.0, "Vzz_axis": "along c", "isotope": "69Ga", "quadrupole_coupling_size_MHz": 13.5, "highest_NQR_line_MHz": 6.76}}}, "ground_state": {"method": "r²SCAN", "program": "dft", "energy_above_hull_meV_per_atom": 39, "magnetic_order": "ferromagnetic"}, "notes_on_the_results": {"notes": ["By Löwdin's projections, Ga's p orbital along the axis of Vzz holds 1.02 electrons, and the two across it 0.84 each on average. These counts move charge from anions to cations, so they compare only between sites with like neighbours, and to about 0.03 electron. In our tests an imbalance of under 0.2 electron followed the gradient poorly.", "At Ti1, Ti2 and Co, a coarser mesh of k-points may change the gradient by up to a quarter, or by 0.04 × 10²¹ V/m² where it is small."]}, "run_times": {"this_property": ["r²SCAN single point with electric field gradients, 2 runs (6 atoms, spin-polarised): 27 s (2,250 k-points) and 49 s (4,704 k-points) on 16 vCPUs (AMD EPYC).", "r²SCAN single point (6 atoms, 1,024 k-points, spin-polarised): 42 s on 4 vCPUs (AMD EPYC).", "Together these used 23 vCPU-minutes."]}}